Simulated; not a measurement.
{"film": "amorphous In–Zn oxide (In:Zn = 1:3)", "defect": "one added H", "method": "Plane-wave PAW DFT in VASP 6.6.1, with the potentials In_d, Ga_d_GW, Zn, O and H, at 450 eV, in a periodic amorphous cell of about 72 metal atoms, made self-consistent at the one k-point (¼, ¼, ¼). Each run begins with a rough one in PBEsol, which in a charged cell gives a BRMIX warning, as it starts from neutral atoms. Every run is a single point at a structure that r²SCAN relaxed in our DFT code, in a cell that a learned potential had quenched. A defect's structure is a minimum from a search about one site. It needn't be the lowest there, nor its charge the stable one. The cell has one defect for about 100 O, and a uniform background cancels any charge. Its O are matched to the perfect film's by the least movement, which also names any vacant site, and a distance from the defect is from the nearest of that site and its H. The O K edge is the absorption of X-rays by one O's 1s electron, in the dipole approximation, as the mean of three polarisations. The cell is made self-consistent, without spin, with a whole 1s electron or half of one taken from that O and from the cell, in the meta-GGA r²SCAN or LAK. With that density held, the empty levels are found at four special k-points. A line's energy is its level, plus the cost in total energy of the whole hole in the same functional, plus one constant for each method, which puts crystalline ZnO's highest peak at 537.6 eV, the median of seven published spectra, which span 1.1 eV. Lines are Gaussians, 1 eV wide at half height, and there are no vibrations or excitations of a second electron. Everything is for 528 to 548 eV. The edge is where the cross-section first reaches 0.25 Mb, the mean energy is weighted by it, and a peak is a maximum that stands out by 3% of the highest. An initial-state shift is the depth of r²SCAN's 1s level with no hole, less the mean in the perfect cell. For that, the levels of the half of the atoms that lie furthest from the defect are aligned with the perfect cell's. The O is the hydroxyl's, or at a vacancy the one within 4 Å whose level the vacancy changes most, up or down. It's compared with the O at the same site of the perfect film. A film's spectrum would be the mean over all its O. The initial-state shifts aren't corrected for the charged defect's periodic images or background. In, Ga and Zn count as bonded to O within 2.65, 2.35 and 2.5 Å, and to H within 2.45, 2.2 and 2.25, and H to O within 1.3.", "film's_making": "The film is modelled by 7 cubic, periodic and stoichiometric cells of 153 atoms, with no surface and no hydrogen of their own. A learned potential cooled each from a melt, at 30 K/ps from 1,900 to 700 K, at no pressure. Most compositions were cooled more slowly, but those like this one then tend to crystallise. 3 more of this film's cells were dropped for beginning to crystallise. r²SCAN relaxed the cells to zero pressure, though a cube keeps a shear stress of about 1 GPa, and aged them: it put a vacancy (neutral, and +2) or a proton at each O, or a hydride beside each metal atom, relaxed, undid that and relaxed again, and kept any form that was over 0.04 eV lower with no O–O or metal–metal bond. A wider search can still find lower ones. A sputtered or ALD film isn't made so, and its structure may differ.", "known_errors": "At three sites in r²SCAN with a whole hole, a 3×3×3 mesh in place of the four k-points changed the cross-section by 1% on average, and moved the edge and peaks by at most 0.1 eV, though a faint peak can come or go. No larger cell was tried, and no second code has repeated a spectrum.", "lab_check": "Six measured peaks of crystalline β-Ga₂O₃, In₂O₃ and Mg(OH)₂ were compared with our nearest ones. On the scale that we had fixed beforehand, from the highest peaks of ZnO and MgO, r²SCAN's with a whole hole were 1.0 eV off on average, or 30% of the peaks' spacing, which misses our bar of 15%. That matched different peaks of MgO, so after seeing the spectra we set the scale here on ZnO alone. On it the miss is 0.5 eV (15%) with a whole hole in either functional, which is no fresh test. Half a hole does as well on the oxides, but gives no separate first peak in the hydroxide. The heights weren't checked, and we found no measured spectrum of a film like these or of a defect.", "series": "O K edges: added H atoms in amorphous In–Zn oxide (In:Zn = 1:3)", "cell": {"name": "cell 6, site 104, from a later search", "atoms_with_no_defect": "In18 Zn54 O81", "side_Å": 12.46, "film's_density_g/cm³": 6.03}, "charge": "+1", "hydrogen_is": "a hydroxyl", "atoms_within_4_Å_of_the_defect_or_described_below,_by_their_numbers_in_this_cell,_xyz_in_Å": "H 153: 0.00 0.00 0.00; O 98: 0.76 0.26 0.60; O 100: -0.89 -0.78 -1.14; Zn 18: 0.37 -2.22 -0.68; Zn 71: 1.09 -1.00 2.04; In 17: 0.63 2.25 1.14; O 94: 2.03 -1.32 -1.37; In 5: 1.98 0.75 -1.91; Zn 56: -2.73 -0.43 -0.87; O 99: -1.13 2.77 -0.18; O 102: 1.50 -2.52 0.93; O 142: 1.50 2.53 -0.91; Zn 53: -0.65 -0.44 -3.07; O 126: -0.89 1.64 2.78; O 104: -0.68 -1.53 2.91; O 113: 0.29 1.29 -3.21; Zn 44: -2.24 -2.00 1.99; Zn 64: 3.19 -1.72 0.19; O 91: -3.51 0.66 0.64; In 0: -0.21 3.09 -2.16; Zn 55: -2.99 2.34 -0.44; Zn 49: -0.39 0.11 3.90", "about_this_form": ["The film doesn't go back once this defect is undone, so its changes include a lasting rearrangement."], "O": "atom 98", "is": "a hydroxyl's O", "neighbours_(and_how_many_O_each_metal_has)": "Zn at 1.94 Å (4 O), In at 2.07 Å (6 O); H at 1.001 Å", "from_the_defect_Å": 1.0, "in_the_perfect_film": "Zn at 1.93 Å (4 O), Zn at 1.93 Å (4 O), In at 2.02 Å (4 O)", "moved_from_there_Å": 0.32, "initial-state_shift_in_r²SCAN_eV": 0.1, "of_which_the_change_from_the_perfect_film_eV": 0.43, "absorption_in_the_perfect_film": {"cross-section_in_Mb_at_every_0.5_eV_from_528_eV": {"r²SCAN, whole hole": "0.00 0.00 0.00 0.00 0.02 0.07 0.16 0.29 0.42 0.53 0.64 0.70 0.68 0.71 0.79 0.91 1.04 0.96 0.79 0.68 0.66 0.67 0.60 0.49 0.44 0.42 0.36 0.30 0.31 0.36 0.40 0.41 0.38 0.37 0.38 0.39 0.41 0.43 0.45 0.46 0.49", "r²SCAN, half a hole": "0.00 0.00 0.00 0.02 0.05 0.11 0.22 0.34 0.44 0.56 0.68 0.70 0.68 0.70 0.75 0.93 1.15 1.18 1.02 0.89 0.90 0.87 0.72 0.63 0.59 0.51 0.41 0.37 0.41 0.45 0.48 0.46 0.44 0.44 0.43 0.44 0.46 0.48 0.48 0.52 0.58", "LAK, whole hole": "0.00 0.00 0.00 0.00 0.03 0.08 0.18 0.30 0.42 0.53 0.64 0.69 0.66 0.70 0.79 0.92 1.01 0.90 0.74 0.63 0.63 0.64 0.57 0.47 0.43 0.40 0.35 0.30 0.30 0.35 0.39 0.40 0.38 0.37 0.37 0.38 0.40 0.42 0.44 0.45 0.49"}, "peaks_in_eV_(and_Mb)": {"r²SCAN, whole hole": "536.1 (1.04), 543.3 (0.41)", "r²SCAN, half a hole": "536.3 (1.19), 543.0 (0.48)", "LAK, whole hole": "536.0 (1.01)"}, "edge_eV": {"r²SCAN, whole hole": 531.35, "r²SCAN, half a hole": 531.12, "LAK, whole hole": 531.3}, "mean_energy_eV": {"r²SCAN, whole hole": 538.6, "r²SCAN, half a hole": 538.7, "LAK, whole hole": 538.56}}, "absorption_with_the_defect": {"cross-section_in_Mb_at_every_0.5_eV_from_528_eV": {"r²SCAN, whole hole": "0.00 0.00 0.00 0.00 0.00 0.00 0.00 0.01 0.04 0.10 0.20 0.31 0.42 0.55 0.64 0.67 0.73 0.86 0.92 0.88 0.93 1.13 1.22 1.08 0.98 1.01 0.94 0.73 0.55 0.44 0.37 0.38 0.39 0.37 0.33 0.31 0.34 0.35 0.37 0.38 0.39", "r²SCAN, half a hole": "0.00 0.00 0.00 0.00 0.00 0.00 0.01 0.04 0.08 0.15 0.22 0.29 0.39 0.52 0.58 0.58 0.63 0.72 0.73 0.73 0.78 0.88 0.96 0.99 1.04 1.19 1.32 1.30 1.06 0.76 0.64 0.64 0.59 0.49 0.41 0.40 0.41 0.43 0.43 0.43 0.45", "LAK, whole hole": "0.00 0.00 0.00 0.00 0.00 0.00 0.00 0.01 0.04 0.09 0.19 0.30 0.40 0.52 0.64 0.70 0.76 0.88 0.95 0.89 0.90 1.07 1.21 1.08 0.92 0.91 0.91 0.73 0.56 0.44 0.37 0.36 0.38 0.37 0.34 0.32 0.33 0.35 0.36 0.38 0.39"}, "peaks_in_eV_(and_Mb)": {"r²SCAN, whole hole": "536.9 (0.92), 538.9 (1.23)", "r²SCAN, half a hole": "541.2 (1.34)", "LAK, whole hole": "536.9 (0.95), 539.0 (1.21)"}, "edge_eV": {"r²SCAN, whole hole": 533.2, "r²SCAN, half a hole": 533.19, "LAK, whole hole": 533.28}, "mean_energy_eV": {"r²SCAN, whole hole": 539.61, "r²SCAN, half a hole": 540.22, "LAK, whole hole": 539.61}}, "change_from_the_perfect_film_eV": {"edge": {"r²SCAN, whole hole": 1.85, "r²SCAN, half a hole": 2.07, "LAK, whole hole": 1.98}, "mean energy": {"r²SCAN, whole hole": 1.01, "r²SCAN, half a hole": 1.51, "LAK, whole hole": 1.05}}, "run_times": ["r²SCAN ground state, with core levels and field gradients, in VASP, 2 runs (153 to 154 atoms): 433 to 536 s each on 16 vCPUs (Intel Xeon).", "r²SCAN single point with a core hole, and its absorption at that density, in VASP, 2 runs (153 to 154 atoms): 1,139 to 1,580 s each on 16 vCPUs (Intel Xeon).", "r²SCAN single point with half a core hole, and its absorption at that density, in VASP, 2 runs (153 to 154 atoms): 1,381 to 1,630 s each on 16 vCPUs (Intel Xeon).", "LAK single point with a core hole, and its absorption at that density, in VASP, 2 runs (153 to 154 atoms): 1,486 to 1,924 s each on 16 vCPUs (AMD EPYC, Intel Xeon).", "LAK ground state, with core levels and field gradients, in VASP, 2 runs (153 to 154 atoms): 536 to 790 s each on 16 vCPUs (AMD EPYC, Intel Xeon)."]}